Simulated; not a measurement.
{"formula": "Na2SiO2(OH)2·4H2O", "space_group": "P-1", "property": "point defect", "of": {"defect": "Ni on Na's site", "site_is_one_of": [["Na", "2i", 0.129, 0.3133, 0.1612], ["Na", "2i", 0.3168, 0.5429, 0.6502]]}, "method": {"name": "r²SCAN+rVV10 supercell at one k-point, searched from several starting structures in PBEsol, corrected for its size, and set against HSE06's band edges", "program": "VASP 6.6.1, with our DFT code for the band edges and the permittivity, and pydefect 0.10.1 for the correction", "known_error": "Twenty-nine levels of Ti to Cu, nearly all in tetrahedral semiconductors, were 0.2 eV from measured ones on average, but both in gaps of over 3.5 eV were 0.8 too high; formation energies were 0.5 eV off for Schottky and Frenkel pairs, nearly all in halides, and a like calculation of neutral oxygen vacancies was 0.8 eV off."}, "notes": ["Charges from +3 to −1 were calculated, in a supercell of 126 atoms whose images lie 9.5 Å apart. There, at one mean-value k-point, away from Γ, VASP relaxed 24 defect structures with PBEsol, and then, with r²SCAN+rVV10, the best at each charge that the defect held. A relaxation stops, often at its first step in the second functional, once it is predicted to gain under 4 meV more in the first or 8 meV in the second, and that gain is counted. One that runs out of steps may have up to 50 meV left. The size correction (after Kumagai and Oba) uses a static permittivity of 4.3 to 5.3 by axis.", "The remaining notes are on the crystal's structure and ground state.", "The gap in r²SCAN+rVV10 is typically 20 to 30% too narrow, by our tests."], "caution": "Some of these results are doubtful; see the notes after them.", "structure": {"cell": {"a": 6.593, "b": 7.843, "c": 8.425, "alpha": 108.71, "beta": 98.05, "gamma": 105.1}, "sites": [["Na", "2i", 0.129, 0.3133, 0.1612], ["Na", "2i", 0.3168, 0.5429, 0.6502], ["H", "2i", 0.0062, 0.8437, 0.2143], ["H", "2i", 0.0703, 0.7697, 0.5797], ["H", "2i", 0.1395, 0.1671, 0.4131], ["H", "2i", 0.1533, 0.469, 0.8915], ["H", "2i", 0.2488, 0.1908, 0.8454], ["H", "2i", 0.2821, 0.9181, 0.4399], ["H", "2i", 0.2912, 0.6869, 0.9879], ["H", "2i", 0.3846, 0.6795, 0.4051], ["H", "2i", 0.422, 0.139, 0.0422], ["H", "2i", 0.4586, 0.68, 0.2385], ["Si", "2i", 0.4699, 0.0359, 0.2667], ["O", "2i", 0.0868, 0.2745, 0.4215], ["O", "2i", 0.1286, 0.2398, 0.8729], ["O", "2i", 0.1722, 0.5959, 0.8868], ["O", "2i", 0.2598, 0.9761, 0.3511], ["O", "2i", 0.3254, 0.8167, 0.5766], ["O", "2i", 0.3847, 0.1541, 0.1551], ["O", "2i", 0.4198, 0.5964, 0.3032], ["O", "2i", 0.4876, 0.1483, 0.857]], "relaxed_in": "r²SCAN+rVV10", "starting_structure": "a calculated one from the Materials Project"}, "values": {"stable_charges": null, "transition_levels": null, "formation_energy_with_fermi_level_at_valence_band_top_eV": null, "formation_energy_with_fermi_level_in_mid_gap_eV": null}, "ground_state": {"method": "r²SCAN+rVV10", "program": "our DFT code", "energy_above_hull_meV_per_atom": 3, "magnetic_order": "none"}, "notes_on_the_results": {"notes": ["The band edges are HSE06's, by our DFT code, 6.4 eV apart. Aligned by the mean electrostatic potential, HSE06's valence-band top lies 0.78 eV below r²SCAN+rVV10's, and its conduction-band bottom 0.47 eV above r²SCAN+rVV10's, whose gap is 5.16 eV with the supercell's settings. Unless it is said below, a deep level stays put while those edges move, so its depth changes by that edge's shift.", "The defect's levels aren't settled, since at a charge of +3, +2, +1, 0 and −1 a run didn't finish or didn't settle.", "The study goes on without counting those runs of the defect, so none of the numbers below is settled. That leaves no calculated state at a charge of +2 and 0, though one there may be stable. It may lie far lower, so any formation energy below may be far too high, and any charge beyond those that were calculated is a guess. As the Fermi level rises through the gap, the defect's charge goes from +3 to +1, then −1. (+3/+1) isn't settled: at a charge of +2, a state that holds its electron may be missing. Whatever that state's energy, the charges +3 and +1 cross 0.16 eV above the valence-band top and 6.25 eV below the conduction-band bottom. The charge of +1 may not be stable at all, since the state at a charge of +2 may lie lower. (+1/−1) isn't settled: at a charge of 0, a state that holds its electron may be missing. Whatever that state's energy, the charges +1 and −1 cross 5.17 eV above the valence-band top and 1.24 eV below the conduction-band bottom, so the donor level is at least that deep. The charge of −1 may not be stable at all, since the state at a charge of 0 may lie lower.", "At a charge of +1, with two unpaired electrons and 89% of the atoms' spin on one Ni, it has 5 O at 2.02 to 2.10 Å and 2 H at 2.50 to 2.57 Å, where Na had 5 O at 2.30 to 2.35 Å and 2 H at 2.72 to 2.76 Å. At a charge of +3, it has 5 O at 1.80 to 1.96 Å and 2 H at 2.29 to 2.86 Å, where Na had 5 O at 2.30 to 2.35 Å and 2 H at 2.72 to 2.76 Å, and lies 0.3 Å off the site, and 2 H atoms have moved 0.7 to 0.9 Å towards the defect's site. At a charge of −1, it has 2 O at 1.89 Å and 2 H at 2.23 to 2.26 Å, where Na had 5 O at 2.30 to 2.35 Å and 2 H at 2.72 to 2.76 Å (of which 2 H are now 3.76 to 3.86 Å away and 3 O are now 3.49 to 3.72 Å away), and lies 1.3 Å off the site, and 2 O atoms have moved 0.9 to 1.0 Å away from the defect's site.", "Formation energy, not settled: 1.51 eV with the Fermi level in mid-gap (−2.00 eV at the valence-band top and 2.23 eV at the conduction-band bottom), under the conditions of growth that favour the defect most, with chemical potentials, counted from the elements at 0 K, of −0.58 eV for Ni and −2.14 eV for Na, in equilibrium with H₂ gas at 1000 K and 1 bar, solid Na₂SiO₃ from the Materials Project, solid Na₂SiO₂(OH)₂·5H₂O from the Materials Project, solid NiO from the Materials Project and solid Ni₃Si₂O₅(OH)₄ from the Materials Project. Where the energy is below zero, the defect would form until it had moved the Fermi level. These energies put the crystal 3 meV per atom above its competing phases of other formulas, which is within the functional's error, so it is taken as level with them, which narrows the chemical potentials' range or fixes them.", "At a charge of +3, +2, +1, 0 and −1 at least one starting structure didn't settle, or rearranged the whole cell, and is left out. It didn't settle on every site, so a lower one may have been missed. Where Ni has a partly filled d or f shell, its levels are less sure, since r²SCAN misplaces such a shell. Not every starting structure settled in the search for a distortion that traps an electron at a charge of +3, so a lower state at a charge of +2 may have been missed.", "These further numbers aren't settled. At a charge of +2 the search for a trapped electron found one that is bound by 7.17 eV, but its level reached the gap's other edge, where this method can't follow it. With a calculated band mass of 0.52 free-electron masses, a hydrogen-like model would bind the electron at a charge of +2 by roughly 2.8 eV, though it doesn't hold for so tight an orbit.", "No charge more positive than +3 was calculated, though it may reach one, so a level may be missing, and the formation energy too high. Only the nearest neighbours are listed, so longer bonds may be left out."]}, "run_times": {"this_property": ["Our DFT code, r²SCAN single point, 2 runs (42 atoms): 7 s (36 k-points) and 17 s (120 k-points) on 16 vCPUs (AMD EPYC).", "Our DFT code, r²SCAN single point with band energies, 2 runs (42 atoms, 36 k-points): 11 s (bands at 30 k-points) and 21 s (bands at 145 k-points) on 16 vCPUs (AMD EPYC).", "Our DFT code, HSE06 single point with band energies (42 atoms, 18 k-points, bands at 1 k-point): 1.7 min on 16 vCPUs (AMD EPYC).", "Our DFT code, r²SCAN single point with band energies (42 atoms, 60 k-points, bands at 4 k-points): 26 s on 16 vCPUs (AMD EPYC).", "Our DFT code, r²SCAN DFPT Γ-point phonons, permittivity and Born charges with their ground state (42 atoms, 36 k-points, further k-points of its own for the field's response): 87 s on 16 vCPUs (AMD EPYC).", "pydefect, finite-size charge corrections, 24 runs: 2 to 5 s each on 4 vCPUs, summing to 74 s.", "Its runs, timed or not, include those on the perfect crystal, and any on an element, but not those behind its hull of competing phases."]}}